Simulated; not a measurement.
{"material": "amorphous Ti₀.₇Hf₀.₃O₁.₇₁N₀.₁₉ on 4H-SiC", "family": "amorphous insulators on GaN and silicon carbide", "design": {"channel": "4H-SiC", "host": "Ti", "guest": "Hf", "share": 0.3, "nitrogen": 0.1}, "what": "one cell of amorphous Ti₀.₇Hf₀.₃O₁.₇₁N₀.₁₉", "formula": "Hf11Ti25N6O63", "method": "Quenched from the melt with the learned potential PET-MAD, which also gave the vibrations, and relaxed with its cell in r²SCAN (our DFT code). The gap with vibrations is from one snapshot, so its difference from the gap at rest is noisy. A gap is at Γ. It passes over one filled level for every 20 anions, and up to as many empty ones that are spread over fewer than ten atoms. Our DFT code is version 0.2.0, and VASP is version 6.6.1, in our patched build r10. PET-MAD gives forces in two ways, as the gradient of its energy and by a quicker direct prediction, which needn't agree with it. This cell was quenched with the gradient, and the glasses in the method's own check against measurements with the direct forces. The optical permittivity is from r²SCAN in VASP.", "check_against_measurements": {"summary": "Barriers for holes were compared with 18 photoemission values from three groups, mostly of simple oxides on GaN. A change of insulator within one group's values was 0.63 eV off, against 1.03 eV for predicting no change, but among the metal oxides alone it was hardly better than predicting no change. Barriers for electrons failed the same check (1.6 eV off, no better than no change), and oxynitrides, the interface's own dipole and the other properties are unchecked.", "properties": {"barrier for holes": {"bar": "missed, with an error in a change of 0.63 eV, where 0.5 was allowed and predicting no change gives 1.03", "least_change_taken_as_resolved": "0.65 eV"}}, "failed": {"barrier for electrons": "an error in a change of 1.63 eV, against a bar of 0.50 and 1.60 for predicting no change"}}, "known_limit": "Against 12 measured cases on GaN and SiC, ten of this method's conduction edges were within about 0.8 eV, as often high as low. MgO's was about 3 eV too low, and that of an oxide of Al and Ti 1.5 eV too high. So a change in the barrier for electrons between insulators was no better than predicting none.", "caveats": ["By our own rule, a cell is partly crystallised if its cations' strongest Bragg peak is over half a perfect crystal's. Glassy ones have 0.15 to 0.4 of it, and some lie between.", "The hybrid's gaps of these glasses can miss those of real films by about 2 eV either way. Silica's is 9.9 eV against a measured 8.9 (Afanas'ev and Stesmans, 2000), and MgO's barriers on GaN are 2.3 eV for holes and 0.1 for electrons, against a measured 1.2 and 2.8 (Supardan and colleagues, 2019)."], "quench_ps": 14.7, "partly_crystallised": false, "density_g_cm3": 5.261, "optical_permittivity_zz": 4.975, "gap_ev": {"r2scan": 2.887, "hse06": 3.941, "dielectric_dependent_pbe0": 4.268, "dielectric_dependent_pbe0_with_vibrations": 3.978}, "cations": {"Hf": {"anions_around": 6.364, "median_bond_angstrom": 2.106}, "Ti": {"anions_around": 5.44, "median_bond_angstrom": 1.949}}, "largest_force_left_ev_angstrom": 0.051, "structure_from_learned_potential": {"lattice_angstrom": [[11.019, 0.0, 0.0], [0.0, 11.019, 0.0], [0.0, 0.0, 11.019]], "sites_fractional": [["Hf", 0.8747, 0.1225, 0.0464], ["O", 0.824, 0.9768, 0.947], ["O", 0.6772, 0.4122, 0.9463], ["Hf", 0.9774, 0.2027, 0.3137], ["O", 0.8702, 0.3362, 0.3615], ["O", 0.3762, 0.2001, 0.3818], ["O", 0.9087, 0.4926, 0.8281], ["Ti", 0.1493, 0.3621, 0.1332], ["O", 0.6644, 0.9297, 0.3564], ["O", 0.9866, 0.6011, 0.374], ["O", 0.4453, 0.272, 0.0407], ["O", 0.993, 0.4131, 0.6057], ["O", 0.0458, 0.9514, 0.4765], ["O", 0.2471, 0.8782, 0.034], ["Ti", 0.532, 0.2587, 0.4243], ["Hf", 0.0866, 0.1972, 0.8692], ["Ti", 0.2408, 0.329, 0.3998], ["O", 0.129, 0.1961, 0.4295], ["Hf", 0.1898, 0.696, 0.0474], ["Ti", 0.3747, 0.5315, 0.1981], ["O", 0.211, 0.5255, 0.1184], ["Hf", 0.0978, 0.0897, 0.582], ["Ti", 0.3511, 0.8751, 0.5779], ["O", 0.8321, 0.7645, 0.1101], ["O", 0.0017, 0.0528, 0.7412], ["O", 0.8525, 0.0825, 0.2334], ["O", 0.9169, 0.1548, 0.5057], ["Ti", 0.9987, 0.4541, 0.4347], ["N", 0.3136, 0.7355, 0.6597], ["O", 0.5167, 0.1888, 0.8074], ["O", 0.7567, 0.3033, 0.6625], ["O", 0.5955, 0.4078, 0.3829], ["Ti", 0.6855, 0.6774, 0.7263], ["Ti", 0.3828, 0.212, 0.2045], ["O", 0.7248, 0.0971, 0.7497], ["Ti", 0.612, 0.3088, 0.0956], ["O", 0.2956, 0.3178, 0.5585], ["N", 0.3165, 0.3709, 0.2405], ["O", 0.085, 0.3689, 0.3021], ["Ti", 0.4114, 0.1412, 0.9369], ["Hf", 0.8606, 0.4089, 0.9997], ["O", 0.909, 0.7972, 0.3681], ["Hf", 0.6666, 0.0617, 0.2276], ["Ti", 0.0752, 0.8563, 0.3534], ["Ti", 0.1732, 0.3943, 0.6329], ["Ti", 0.83, 0.6763, 0.4566], ["O", 0.4276, 0.8986, 0.2541], ["Ti", 0.7734, 0.1483, 0.5791], ["N", 0.2281, 0.7839, 0.43], ["O", 0.5108, 0.9672, 0.6307], ["Ti", 0.6322, 0.8953, 0.5057], ["Ti", 0.1865, 0.0277, 0.1005], ["Ti", 0.8357, 0.4555, 0.668], ["Ti", 0.3756, 0.7621, 0.3358], ["O", 0.6218, 0.9406, 0.1017], ["O", 0.6701, 0.505, 0.7054], ["O", 0.3716, 0.0625, 0.0999], ["O", 0.4764, 0.9802, 0.9055], ["O", 0.1137, 0.9798, 0.2408], ["O", 0.904, 0.7916, 0.8198], ["O", 0.074, 0.7418, 0.1879], ["O", 0.6553, 0.1494, 0.4617], ["O", 0.2279, 0.5234, 0.7149], ["N", 0.5566, 0.2149, 0.2456], ["O", 0.777, 0.966, 0.584], ["O", 0.743, 0.4071, 0.1659], ["O", 0.9422, 0.5362, 0.1038], ["O", 0.3478, 0.7096, 0.1604], ["Ti", 0.5774, 0.3493, 0.7334], ["O", 0.4652, 0.4559, 0.8109], ["O", 0.908, 0.2477, 0.9109], ["O", 0.0943, 0.6641, 0.9005], ["O", 0.8474, 0.6353, 0.6536], ["O", 0.2582, 0.135, 0.8961], ["O", 0.7211, 0.651, 0.8934], ["O", 0.6897, 0.7419, 0.5432], ["O", 0.1278, 0.3441, 0.9706], ["O", 0.8169, 0.5001, 0.4882], ["O", 0.0634, 0.6931, 0.6353], ["O", 0.9642, 0.2734, 0.1348], ["O", 0.4714, 0.8215, 0.4659], ["O", 0.1245, 0.2421, 0.6998], ["O", 0.7623, 0.6203, 0.3085], ["Hf", 0.5584, 0.5653, 0.9422], ["Ti", 0.9835, 0.6556, 0.7824], ["O", 0.3462, 0.6436, 0.9283], ["O", 0.2521, 0.0019, 0.607], ["O", 0.0551, 0.064, 0.0037], ["N", 0.1713, 0.4848, 0.4792], ["Ti", 0.7409, 0.4503, 0.329], ["O", 0.4113, 0.5966, 0.3453], ["Ti", 0.3625, 0.6106, 0.7729], ["Hf", 0.4365, 0.8727, 0.079], ["Ti", 0.1973, 0.654, 0.5566], ["Hf", 0.7191, 0.8218, 0.987], ["N", 0.7005, 0.1787, 0.0605], ["O", 0.508, 0.4986, 0.1054], ["O", 0.6745, 0.8662, 0.7953], ["O", 0.5229, 0.3155, 0.5921], ["Hf", 0.8511, 0.9545, 0.763], ["O", 0.1988, 0.1931, 0.1635], ["O", 0.5535, 0.7398, 0.0191], ["Ti", 0.5764, 0.0176, 0.7732], ["Ti", 0.9218, 0.6682, 0.203], ["O", 0.525, 0.6714, 0.7636]]}, "structure_after_r2scan": {"lattice_angstrom": [[11.158, -0.17, 0.09], [-0.17, 11.057, -0.101], [0.09, -0.101, 10.883]], "sites_fractional": [["Hf", 0.8795, 0.1275, 0.0497], ["O", 0.8251, 0.9806, 0.9482], ["O", 0.6654, 0.409, 0.9349], ["Hf", 0.9806, 0.1988, 0.3197], ["O", 0.8732, 0.3351, 0.3549], ["O", 0.3767, 0.2061, 0.384], ["O", 0.9005, 0.4995, 0.8208], ["Ti", 0.1543, 0.3525, 0.1351], ["O", 0.6651, 0.9232, 0.3541], ["O", 0.9855, 0.6008, 0.3671], ["O", 0.4463, 0.2668, 0.0401], ["O", 0.9905, 0.4166, 0.6035], ["O", 0.0452, 0.9477, 0.484], ["O", 0.2452, 0.8731, 0.0358], ["Ti", 0.535, 0.2567, 0.4256], ["Hf", 0.0941, 0.1957, 0.8716], ["Ti", 0.2425, 0.3291, 0.4028], ["O", 0.1336, 0.1916, 0.4311], ["Hf", 0.1876, 0.6901, 0.0493], ["Ti", 0.3684, 0.533, 0.2012], ["O", 0.2057, 0.5237, 0.1262], ["Hf", 0.1033, 0.0887, 0.5842], ["Ti", 0.3565, 0.8831, 0.5845], ["O", 0.8284, 0.7688, 0.1113], ["O", 0.0069, 0.0515, 0.7453], ["O", 0.8509, 0.0844, 0.2352], ["O", 0.9185, 0.1548, 0.5105], ["Ti", 0.0017, 0.4582, 0.4307], ["N", 0.3144, 0.7429, 0.6634], ["O", 0.5225, 0.1848, 0.8096], ["O", 0.756, 0.3032, 0.6598], ["O", 0.6012, 0.405, 0.3846], ["Ti", 0.6865, 0.6766, 0.7255], ["Ti", 0.3825, 0.2098, 0.2047], ["O", 0.7331, 0.0992, 0.7545], ["Ti", 0.6122, 0.2995, 0.0938], ["O", 0.2947, 0.3297, 0.5624], ["N", 0.3174, 0.3689, 0.2398], ["O", 0.0908, 0.3643, 0.3097], ["Ti", 0.4097, 0.1351, 0.9351], ["Hf", 0.845, 0.4182, 0.9807], ["O", 0.9078, 0.7954, 0.371], ["Hf", 0.6668, 0.0618, 0.233], ["Ti", 0.0744, 0.8533, 0.3559], ["Ti", 0.1682, 0.4012, 0.6347], ["Ti", 0.8279, 0.6756, 0.4575], ["O", 0.4274, 0.9031, 0.2564], ["Ti", 0.7725, 0.1465, 0.5778], ["N", 0.2256, 0.7856, 0.4297], ["O", 0.5157, 0.9687, 0.6343], ["Ti", 0.6325, 0.89, 0.5049], ["Ti", 0.1836, 0.0221, 0.1001], ["Ti", 0.8314, 0.4548, 0.6573], ["Ti", 0.3725, 0.7654, 0.3368], ["O", 0.6203, 0.942, 0.1026], ["O", 0.669, 0.5041, 0.7025], ["O", 0.3685, 0.0588, 0.0974], ["O", 0.4772, 0.9773, 0.9054], ["O", 0.1101, 0.9778, 0.2441], ["O", 0.9046, 0.796, 0.821], ["O", 0.0697, 0.7415, 0.1856], ["O", 0.6596, 0.1484, 0.4536], ["O", 0.226, 0.531, 0.7162], ["N", 0.5549, 0.2095, 0.2435], ["O", 0.7734, 0.9664, 0.5832], ["O", 0.74, 0.4063, 0.1575], ["O", 0.9292, 0.5399, 0.0926], ["O", 0.3446, 0.7108, 0.1624], ["Ti", 0.5732, 0.3516, 0.7397], ["O", 0.4605, 0.4551, 0.809], ["O", 0.9172, 0.2586, 0.9191], ["O", 0.0906, 0.6644, 0.9004], ["O", 0.8452, 0.642, 0.6488], ["O", 0.2605, 0.1284, 0.8861], ["O", 0.7168, 0.6509, 0.8944], ["O", 0.6863, 0.7374, 0.5397], ["O", 0.1494, 0.3394, 0.9702], ["O", 0.8176, 0.4982, 0.4859], ["O", 0.064, 0.6954, 0.6344], ["O", 0.9876, 0.2598, 0.1425], ["O", 0.47, 0.8242, 0.4685], ["O", 0.1213, 0.2471, 0.7002], ["O", 0.7651, 0.6145, 0.3055], ["Hf", 0.5509, 0.5676, 0.9428], ["Ti", 0.9812, 0.6618, 0.7815], ["O", 0.3456, 0.6439, 0.9288], ["O", 0.2564, 0.0075, 0.6056], ["O", 0.0559, 0.0614, 0.0043], ["N", 0.171, 0.4909, 0.4798], ["Ti", 0.7459, 0.4444, 0.3244], ["O", 0.4038, 0.6007, 0.3501], ["Ti", 0.363, 0.6165, 0.7697], ["Hf", 0.434, 0.8719, 0.0794], ["Ti", 0.1982, 0.6576, 0.5568], ["Hf", 0.7172, 0.8251, 0.9894], ["N", 0.7044, 0.1762, 0.0612], ["O", 0.5004, 0.5041, 0.106], ["O", 0.6777, 0.8655, 0.7972], ["O", 0.5236, 0.3067, 0.5949], ["Hf", 0.8534, 0.9565, 0.7629], ["O", 0.2061, 0.1866, 0.1645], ["O", 0.5502, 0.7416, 0.0181], ["Ti", 0.5838, 0.0186, 0.7774], ["Ti", 0.9153, 0.6697, 0.1978], ["O", 0.5258, 0.6696, 0.7611]]}, "run_times": ["r²SCAN and HSE06 on the channel's crystal in our DFT code (8 atoms): 8 s on 16 vCPUs (Intel Xeon).", "melt and quench of the insulator on the channel with PET-MAD, 10 runs (275 atoms): 586 to 1,307 s each on 16 vCPUs (AMD EPYC, Intel Xeon).", "r²SCAN relaxation of the stack in our DFT code, 10 runs (371 atoms): 174 to 463 s each on 16 vCPUs (AMD EPYC, Intel Xeon).", "melt, quench and vibrations of the glass with PET-MAD, on its energy's gradient, 6 runs (105 atoms): 2,500 to 2,729 s each on 4 vCPUs (Intel Xeon).", "r²SCAN relaxation of the glass in our DFT code, 6 runs (105 atoms): 163 to 326 s each on 16 vCPUs (AMD EPYC).", "levels of the glass in our DFT code, once with HSE06 and twice with dielectric-dependent PBE0, 6 runs (105 atoms): 352 to 493 s each on 16 vCPUs (AMD EPYC)."]}